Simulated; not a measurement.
{"fragment": "Ti(N(CH3)2)2(HCl)(NH2)Cl", "formula": "TiC4H15N3Cl2", "face": "TiN(100)", "about": "Part of a network of reactions for the thermal atomic layer deposition of TiN on itself. The slab was cut from the crystal at rev-vdW-DF2's lattice (a = 4.230 Å), and is 6.4 Å thick, with its lowest 50% of atoms held and N and Ti outermost. In rev-vdW-DF2 it had the lowest surface energy of 6 endings with the film's own formula, of 6 low-index faces that aren't polar, each in its smallest cell. In rev-vdW-DF2's tests of this slab with Cl, CO and an adatom, a finer k-mesh than the energies' moved an energy of adsorption by up to 0.03 eV (1.4%), a wider cell (where the site was the same) by 0.010 eV (0.5%), and more held layers by 0.12 eV (6.2%), where the percentages are of those energies' mean size. Its low work function can bring the program's warning of density in the vacuum, but 7.5 Å more vacuum moved the energies of NH₃, NH₂ and Br by under 0.001 eV (0.1% of their binding). Vibrations are taken on a rigid slab, so by the reduced mass the stretch of a bond to one of its N, other than H's, can be a quarter or more too low.", "method": "Plane-wave PAW DFT. rev-vdW-DF2 made the structures and vibrations, from starts that learned potentials proposed, and r²SCAN+rVV10, optB88-vdW and RPBE are single points on those structures. optB88-vdW is close kin to rev-vdW-DF2, so their agreement shows little, and RPBE has no dispersion, so it binds large fragments too weakly. A star marks what is adsorbed. Each fragment is alone in its cell on a clean face, where a film that grows is crowded and rough. Energies are electronic, with no zero-point energy unless they say so. The slab is Ti60N60, with its lowest 60 atoms held, in a cell of 1.34 nm² by 25 Å, with a dipole correction. Its k-mesh is 2×2 shifted for structures and 2×2 shifted for energies, which are extrapolated from a Gaussian smearing of 0.2 eV. Each energy had a search for lower electronic states. rev-vdW-DF2's also tested for a magnet, and the other methods have spin only where it found one. Free molecules and solids were relaxed in rev-vdW-DF2 too, in cells and meshes of their own, and each method has one cutoff for them and the slab. Atoms count as bonded within 1.22 times the sum of their covalent radii plus 0.1 Å, and hollows of different stacking aren't told apart. Wavenumbers are with the slab held still, so by the reduced mass the stretch of a bond to one of its atoms is too low, by up to about half where that atom is much the lighter.", "search": "The learned potential PET-MAD relaxed 112 starts, which were made by docking it at random sites. It then tried 96 changes to the lowest. Another learned potential relaxed 144 more starts. DFT relaxed 1 of the proposed structures.", "known_errors": ["Against 9 binding energies of H, O and small molecules on Ru, Rh and Ir, derived from measurements, the mean absolute error was 0.33 eV (29% of the mean size) in rev-vdW-DF2, 0.49 (43%) in r²SCAN+rVV10, 0.33 (29%) in optB88-vdW and 0.29 (25%) in RPBE. In rev-vdW-DF2, all of them were too strong. RPBE's error is mostly that of NH₃ and two alkanes, which it binds too weakly or not at all. In rev-vdW-DF2, 7 differences between them of over 0.2 eV (0.61 on average) were 25% off, and 100% had the right sign. So rev-vdW-DF2 missed our pass mark (0.2 eV and 25%, with differences under 50% off and 85% right in sign). Trends between faces are barely tested. No measured case had a halogen, a precursor or a large ligand, or was on Mo or a compound.", "In all 26 whole reactions that were checked against tabulated enthalpies (of metal halides, carbonyls and RuO₄), all four methods put the way from the gaseous precursor to the film too far uphill, by a mean 1.6 to 1.9 eV a molecule (47% to 57% of the mean size). Their spread doesn't show this error, and how it's shared among the steps is unknown.", "A random 75 early fragments were searched again, about three times as hard and from another seed. In rev-vdW-DF2 that found a state over 0.1 eV lower (3% of a mean formation energy) in 6 of them, by at most 0.8 eV. The larger ones among them had had about 50 to 65 starts on PET-MAD, where later ones have 112."], "first_starts_that_became_something_else_on_PET-MAD": {"Ti(N(CH3)2)2(NH2)Cl2* + H*": 42, "Ti(N(CH3)2)2(NH2)Cl* + HCl*": 20, "Ti(N(CH3)2)2(NH2)Cl* + Cl* + H*": 12, "Ti(HN(CH3)2)(N(CH3)2)(NH2)Cl2*": 10, "others": 14}, "formation_energy_eV": {"reaction": "Ti(solid) + 4 CH4(g) + 3 NH3(g) + 2 HCl(g) → Ti(N(CH3)2)2(HCl)(NH2)Cl* + 6 H2(g)", "rev-vdW-DF2": -2.82, "r²SCAN+rVV10": -3.12, "optB88-vdW": -3.39, "RPBE": 1.3, "range": "4.69 eV, 176% of their mean size (0.57 eV without RPBE)", "signs": "differ, but only by RPBE's"}, "in_rev-vdW-DF2": {"bonded": "Ti to 1 N and 4 Ti; N to 1 Ti (×3); Cl to 1 Ti", "bonds_to_the_slab_Å": {"Ti1–N(s)": [1.96], "Ti1–Ti(s)": [2.94, 2.94, 2.94, 3.04], "N6–Ti(s)": [2.21], "N15–Ti(s)": [2.21], "Cl22–Ti(s)": [2.6], "N23–Ti(s)": [2.17]}, "own_bonds_Å": {"Ti1–N6": 2.2, "C2–N6": 1.47, "N6–C7": 1.47, "Ti1–N15": 2.2, "C11–N15": 1.47, "N15–C16": 1.47, "Ti1–Cl20": 2.94, "Cl20–H21": 1.32, "Ti1–Cl22": 2.47, "Ti1–N23": 2.06}, "bader_charge_e": -0.72, "bader_charges_e": {"Ti1": 1.77, "C2": 0.31, "N6": -1.15, "C7": 0.3, "C11": 0.31, "N15": -1.15, "C16": 0.3, "Cl20": -0.35, "Cl22": -0.69, "N23": -1.25}, "work_function_eV": {"clean": 3.18, "with_it": 3.24}, "d_band_centre_of_the_bonded_atoms_when_clean_eV": 0.79, "largest_move_of_a_slab_atom_Å": 0.19, "wavenumbers_cm-1": "58 61 81 82 104 108 154 158 163 174 188 200 210 236 239 251 265 268 276 310 320 322 325 346 357 370 390 421 433 491 509 523 538 582 635 903 909 1009 1010 1061 1063 1083 1086 1110 1112 1189 1190 1361 1363 1391 1392 1423 1423 1438 1439 1443 1447 1452 1473 1522 2469 2824 2826 2833 2834 2883 2885 2886 2886 3016 3016 3064 3065 3391 3462", "structure_Å": "Ti1 0.00 0.00 2.03; C2 -2.47 -1.86 2.81; H3 -2.45 -1.68 3.91; H4 -2.97 -2.84 2.67; H5 -3.11 -1.11 2.34; N6 -1.12 -1.88 2.23; C7 -0.49 -3.08 2.82; H8 -1.10 -3.98 2.59; H9 0.52 -3.23 2.43; H10 -0.43 -3.01 3.92; C11 0.48 3.06 2.81; H12 1.11 3.96 2.66; H13 -0.49 3.27 2.34; H14 0.34 2.95 3.91; N15 1.13 1.88 2.23; C16 2.49 1.88 2.82; H17 2.45 1.79 3.92; H18 3.09 1.06 2.43; H19 3.00 2.84 2.59; Cl20 0.09 -0.05 4.97; H21 1.12 -0.67 4.42; Cl22 2.07 -1.24 2.55; N23 -1.76 1.06 2.18; H24 -1.71 1.98 2.62; H25 -2.55 0.58 2.62; Ti(s) -1.84 1.10 0.01; Ti(s) 1.14 1.84 0.03; Ti(s) -1.08 -1.87 0.03; Ti(s) 1.91 -1.14 -0.04; N(s) 0.04 -0.02 0.07"}, "run_times": ["a search for a fragment's poses with the learned potential PET-MAD (145 atoms): 1,251 s on 16 vCPUs (Intel Xeon).", "relaxations with a learned potential, and not DFT (145 atoms): 48 s on one shared H100.", "rev-vdW-DF2 relaxation of a slab, 2 runs (120 to 145 atoms): 53 to 321 s each on 16 vCPUs (AMD EPYC).", "rev-vdW-DF2 single point on a slab, with a search for lower electronic states, 3 runs (120 to 145 atoms): 85 to 949 s each on 16 vCPUs (AMD EPYC, Intel Xeon).", "r²SCAN+rVV10 single point on a slab, with a search for lower electronic states, 2 runs (120 to 145 atoms): 148 to 297 s each on 16 vCPUs (AMD EPYC, Intel Xeon).", "optB88-vdW single point on a slab, with a search for lower electronic states, 2 runs (120 to 145 atoms): 63 to 92 s each on 16 vCPUs (AMD EPYC).", "RPBE single point on a slab, with a search for lower electronic states, 2 runs (120 to 145 atoms): 32 to 45 s each on 16 vCPUs (AMD EPYC, Intel Xeon).", "rev-vdW-DF2 force constants of an adsorbate by finite differences in the DFT code, 5 runs (145 atoms): 925 to 1,638 s each on 16 vCPUs (Intel Xeon)."]}